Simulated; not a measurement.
{"formula": "BaNiUS3", "space_group": "Cmcm", "property": "refractive index and optical absorption", "method": {"name": "r²SCAN by independent particles, moved to HSE06's gap, without excitons, local fields, phonons or spin–orbit coupling", "program": "dft", "known_error": "We have no test on magnets, and in our tests on 54 other crystals with direct gaps over 1.2 eV, it missed the refractive index measured below the gap by 3% on average."}, "notes": ["Spin–orbit coupling, which is left out, splits a partly filled f shell, and may change the gap and this spectrum markedly.", "HSE06 can open a false gap in a magnetic chalcogenide, pnictide or intermetallic compound of V, Cr, Fe, Co or Ni that is really a metal, or make a real gap far too wide: in one of our tests three times the measured one.", "The onsets share the error of HSE06's gap. We have no test on such magnets, and in our tests on four magnetic dioxides of actinides HSE06 missed the measured gap by 0.3 eV on average.", "Coordinates of k are in the reciprocal axes of the conventional cell.", "The remaining notes are on the crystal's structure and ground state.", "A partly filled 5f shell has several states in r²SCAN, and a calculation can end in one that is up to 0.1 eV per atom above the lowest, with another gap and another ranking of the magnetic orders.", "The ground state's moments on uranium are the spins alone, without the orbital moments that spin–orbit coupling brings. The real moments on uranium, and their order, may be quite different, or they may vanish.", "r²SCAN puts the filled 5f levels of uranium too high and the empty ones too low, so the real gap may be much wider than r²SCAN's.", "The ground state's two gaps alone don't show whether spin–orbit coupling has inverted the bands.", "r²SCAN can choose the wrong magnetic order, or give one to a crystal that really has none."], "caution": "Some of these results are doubtful; see the notes after them.", "values": {"refractive_index_at_long_wavelengths": 3.13, "electronic_permittivity": 9.79, "refractive_index_at_589_nm": 3.27, "refractive_index_at_589_nm_by_polarisation": {"along a": 3.26, "along b": 3.07, "along c": 3.49}, "birefringence_at_long_wavelengths": 0.478, "birefringence_at_589_nm": 0.419, "abbe_number": null, "onset_of_direct_absorption_at_1_per_μm_eV": 1.07, "onset_above_band_gap_eV": 0.03, "onset_of_direct_absorption_at_10_per_μm_eV": 1.43, "direct_absorption_at_589_nm_per_μm": 23, "efficiency_of_an_ideal_solar_cell_0.5_μm_thick_by_direct_absorption_percent": 31.1}, "structure": {"cell": {"a": 3.964, "b": 13.505, "c": 10.217}, "sites": [["Ba", "4c", 0, 0.2599, 0.25], ["Ni", "4c", 0, 0.53, 0.25], ["U", "4a", 0, 0, 0], ["S", "4c", 0, 0.9391, 0.25], ["S", "8f", 0, 0.3684, 0.571]], "relaxed_in": "r²SCAN", "starting_structure": "a calculated one from the Alexandria database"}, "ground_state": {"method": "r²SCAN", "program": "dft", "energy_above_hull_meV_per_atom": 0, "magnetic_order": "ferrimagnetic", "kind_of_order_is_decided_in_this_method": false}, "notes_on_the_results": {"notes": ["Every transition is moved up by 0.75 eV, which makes the least direct gap 1.04 eV, as in HSE06. That is also its band gap.", "The transition across r²SCAN's least direct gap, at the zone-boundary point k = (0, 1, 0), is forbidden or nearly so: its Kane energy 2|p|²/m is under 0.01 eV. No transition at that point up to 3.0 eV higher has a mean Kane energy of 1 eV.", "Some polarisation reaches 1 per μm at 1.05 eV, and at 1.15 eV all of them do, a spread of 0.10 eV. By axis, it is first reached at 1.15 eV along a, 1.09 eV along b and 1.05 eV along c.", "Up to 8 eV, the mean ε₂, smoothed by 0.1 eV, has peaks of 7.3 at 1.7 eV, 7.0 at 2.2 eV and 6.0 at 6.1 eV.", "Light of 589 nm lies above the direct gap, so the index there is the real part of a complex one, which we haven't tested and which can change fast with the wavelength. The mean index doesn't rise from 656 nm to 486, where it is 3.04 and 2.82, so it has no Abbe number.", "Sunlight (AM1.5G) offers 46.0 mA/cm² above the band gap of 1.04 eV, of which a film 500 nm thick on a mirror, with no reflection at its front, absorbs 44.9. With only the radiative loss of a perfect absorber with that gap, a film's efficiency would be 31.1%. That is as uncertain as the absorption near the edge.", "The shift exceeds the gap that it corrects, so the strength of the absorption near the edge is uncertain. Where that absorption is strong, the index is uncertain too, even at long wavelengths. In a magnet one shift for all transitions is crude, and those within an ion's own shell, which colour many such crystals, are missing. With uranium, spin–orbit coupling could lower the edge by anything from almost nothing to about 1.2 eV, and no value from this spectrum is corrected for that. If p, d or f levels of uranium form a band edge, spin–orbit coupling mixes them, which can brighten a weak or forbidden transition, though not one that parity forbids, and can shrink the spread between polarisations. r²SCAN misplaces the f levels of uranium, so the transitions from or to them are unreliable.", "The remaining notes are on the crystal's structure and ground state.", "The magnetic order is undecided, since the lowest states are too close to rank with confidence.", "The gap depends on the order: in r²SCAN and on the same k-points, another state, with opposed spins and no net moment, has a gap that is 0.19 eV wider."]}, "run_times": {"this_property": ["HSE06 single point with band energies (12 atoms, 24 k-points, bands at 5 k-points, spin-polarised): 5.0 min on 16 vCPUs (AMD EPYC).", "PBEsol+U single point, 2 runs (12 atoms, 12 k-points, spin-polarised): 13 to 57 s each on 4 vCPUs.", "PBEsol+U search for the lowest filling of the orbitals (12 atoms, 12 k-points, spin-polarised, light settings): 15 s on 4 vCPUs (AMD EPYC).", "HSE06 single point with band energies, with its SCF unconverged, 2 runs (12 atoms, 24 k-points, bands at 5 k-points, spin-polarised): 2.4 to 2.5 min each on 16 vCPUs.", "r²SCAN single point with independent-particle optics, 2 runs (12 atoms, 180 k-points, spin-polarised): 99 s (1 k-point for the optics, 60 empty bands) and 11 min (96 empty bands, k·p interpolation between the k-points) on 16 vCPUs (Intel Xeon).", "Together these used 6.0 vCPU-hours."]}}